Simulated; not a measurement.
{"formula": "MgBe2P2", "space_group": "P-3m1", "property": "dielectric response", "method": {"name": "r²SCAN perturbation theory, at 0 K", "program": "dft", "known_error": "In our tests against measurements, in r²SCAN, electronic permittivities of main-group and closed-shell compounds were typically 4% too high (65 crystals), and static ones under 20 were 4% off (85, mostly measured at room temperature)."}, "notes": ["In our tests on crystals that have gaps under 1.5 eV and no Pb or Bi, the electronic permittivity was up to 40% off.", "The indices and the reflectance, at normal incidence, hold well below the gap and above the vibrations, and the polarisability is by Clausius and Mossotti's relation. A single permittivity is a mean over directions, and the single index and the reflectance follow from the mean electronic permittivity. The principal indices are listed lowest first, and the birefringence is their spread.", "Tensors have x along a and y in the plane of a and b, and a Born tensor is that of the atom at its site's listed position, with a row for each direction of the field.", "The listed frequencies are harmonic, at Γ and transverse, with each degenerate set given once. Stability away from Γ wasn't calculated."], "caution": "Some of these results are doubtful; see the notes after them.", "values": {"static_permittivity": 16.4, "electronic_permittivity": 8.63, "ionic_permittivity": 7.81, "refractive_index": 2.94, "principal_refractive_indices": [2.93, 2.93, 2.954], "birefringence": 0.024, "reflectance_below_the_gap": 0.242, "electronic_polarisability_Å3_per_formula_unit": 12.2, "static_permittivity_tensor": [[15.8, 0, 0], [0, 15.8, 0], [0, 0, 17.8]], "electronic_permittivity_tensor": [[8.59, 0, 0], [0, 8.59, 0], [0, 0, 8.73]], "born_charges_e": [{"site": "Mg", "mean": 2.64, "tensor": [[2.35, 0, 0], [0, 2.35, 0], [0, 0, 3.21]]}, {"site": "Be", "mean": 1.41, "tensor": [[1.47, 0, 0], [0, 1.47, 0], [0, 0, 1.28]]}, {"site": "P", "mean": -2.73, "tensor": [[-2.65, 0, 0], [0, -2.65, 0], [0, 0, -2.88]]}], "infrared_active_frequencies_cm-1": [202, 280, 499, 529], "permittivity_that_each_adds": [3.17, 2.68, 1.63, 0.33], "other_optical_frequencies_cm-1": [171, 344, 425, 509], "highest_polar_longitudinal_frequency_cm-1": 571}, "structure": {"cell": {"a": 3.645, "c": 6.203}, "sites": [["Mg", "1a", 0, 0, 0], ["Be", "2d", "1/3", "2/3", 0.3738], ["P", "2d", "1/3", "2/3", 0.7329]], "relaxed_in": "r²SCAN", "starting_structure": "a calculated one from the Materials Project"}, "ground_state": {"method": "r²SCAN", "program": "dft", "energy_above_hull_meV_per_atom": 0, "magnetic_order": "none"}, "notes_on_the_results": {"notes": ["The k-mesh may be coarse for the vibrations. It wasn't refined further, since a small error in their forces would change the static permittivity by under 4%.", "Of the 7.81 that the ions add to the mean permittivity, 3.17 comes from the vibration at 202 cm⁻¹ (kinetic energy 77% Mg and 17% P), 2.68 from that at 280 cm⁻¹ (71% Mg and 29% P) and 1.63 from that at 499 cm⁻¹ (77% Be and 23% P). The polar vibrations' mean frequency, weighted by what each adds and taken over inverse squares, is 256 cm⁻¹.", "The lowest optical vibration's kinetic energy is 82% P and 18% Be, and the highest one's 83% Be and 12% P.", "The structure's symmetry forbids piezoelectricity.", "The remaining notes are on the crystal's structure and ground state.", "At its size, the gap in r²SCAN is typically 20 to 40% too narrow, by our tests, and can be under half the real one."]}, "run_times": {"this_property": ["r²SCAN DFPT Γ-point phonons, permittivity and Born charges with their ground state (5 atoms, 196 k-points, 405-point k-mesh for the density and further k-points of its own for the field's response): 25 s on 4 vCPUs (AMD EPYC)."]}}